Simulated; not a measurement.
{"formula": "Ni0.233Rh0.767Al", "space_group": "Pm-3m", "property": "random alloy", "of": {"alloy": "Ni1-xRhxAl", "x": 0.767}, "method": {"name": "r²SCAN on a special quasirandom cell of 60 atoms, at 0 K and without the entropy of mixing", "program": "The DFT code, and icet 4.0 for the arrangement", "known_error": "We have no test on such alloys, and in our tests on eight alloys of two metals, the mixing energy missed the measured or fitted one by 17 meV per atom on average, and by 48 in Cu–Au."}, "notes": ["Neither end member was found to have moments, and the cell was calculated without spin.", "The distances are means over each shared site's 8 nearest atoms.", "The formation energy is relative to ferromagnetic fcc Ni, fcc Rh and fcc Al.", "Our list of phases has no other structure of this formula, so none was compared."], "structure": {"cell": {"a": 2.957}, "sites": [[{"Ni": 0.233, "Rh": 0.767}, "1a", 0, 0, 0], ["Al", "1b", 0.5, 0.5, 0.5]], "relaxed_in": "r²SCAN", "starting_structure": "one between the relaxed NiAl and RhAl, both begun in the structure of NiAl, which is a measured one from the Crystallography Open Database"}, "values": {"mixing_energy_meV_per_atom": 25.3, "interaction_parameter_eV_per_shared_site": 0.283, "formation_energy_eV_per_atom": -1.027, "density_g_per_cm3": 7.68, "volume_Å3_per_atom": 12.92, "volume_above_vegards_law_percent": 0.6, "mean_nearest_neighbour_distances_Å": {"Ni–Al": 2.53, "Rh–Al": 2.57}}, "ground_state": {"method": "r²SCAN", "program": "dft", "energy_above_hull_meV_per_atom": 25}, "notes_on_the_results": {"notes": ["The mixing energy takes the end members on the cell's own k-points, and would be 25.3 meV per atom with them on their usual meshes. In our tests on small cells of metals, the k-points left errors of up to 4 meV per atom in the mixing energy.", "The structure is the supercell's average, in NiAl's symmetry, and the atoms lie up to 0.10 Å from its sites. A learned potential took the relaxation's first steps, and DFT finished it."]}, "run_times": {"this_property": ["r²SCAN single point, 10 runs (2 atoms): from 3 s (500 k-points, spin-polarised) to 31 s (4,200 k-points) on 4 vCPUs, summing to 89 s.", "r²SCAN single point (60 atoms, 140 k-points): 3.3 min on 16 vCPUs (AMD EPYC).", "r²SCAN relaxation, 4 runs (2 atoms): from 4 s (3,456 k-points, 5 steps) to 7 s (8,788 k-points, 3 steps) on 4 vCPUs, summing to 23 s.", "r²SCAN relaxation (60 atoms, 60 k-points, 5 steps): 3.1 min on 16 vCPUs (AMD EPYC).", "r²SCAN single point with band energies, 2 runs (2 atoms, bands at 288 k-points): 3 s (2,048 k-points) and 6 s (13×13×13 k-mesh) on 4 vCPUs.", "The learned potential PET-MAD, first guess at the structure, which DFT may not use (2 atoms): 13 s on 4 vCPUs (AMD EPYC).", "The learned potential PET-MAD, relaxations of the shaken end members, with the choice of their supercell (60 atoms): 31 s on 4 vCPUs (AMD EPYC).", "icet and the learned potential PET-MAD, search for a special quasirandom structure, and its relaxation to start DFT from (60 atoms): 22 s on 4 vCPUs (Intel Xeon).", "Together these used 1.9 vCPU-hours.", "Its runs, timed or not, include those on its pure end members."]}}